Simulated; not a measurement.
{"formula": "HgFeBr4", "space_group": "P-42c", "property": "orbital make-up of the electronic states", "method": {"name": "r²SCAN+U+rVV10 (U = 2.5 eV on Fe), with Löwdin's projections of the states", "program": "our DFT code", "known_error": "In our tests on eleven compounds of Cr to Ni, VASP's U, which acts on other orbitals than our DFT code's, gave the d states 1 to 9 points more of the valence edge, in one made the lowest empty state another band's, and moved the d states' centre up by up to 0.4 eV and the anion's p down by up to 0.6 in the five where those were compared, while another choice of orbitals often changes a share by 10 to 60% of itself."}, "notes": ["Our DFT code projects the states on free atoms' orbitals, made orthogonal by Löwdin's method, and our own script averages over energy, so counts and shares are approximate.", "A shell's centre is the mean energy of the middle 80% of its filled states, over all its element's atoms, and its marks are the means around their 10% and 90% points. Its count includes its share of the bonds, so a formally empty shell has one too.", "Energies are from the valence-band top, and states are counted down to −12 eV, or −17 for Hg 5d and Br 4p. A shell may have gaps between its marks, so its centre is a mean and needn't be a level. Weight in a distant band can pull a mark far out, and the centre too.", "The U lowers the filled states of the shell that it acts on and raises the empty ones, so these figures depend on its size.", "The shares of the highest filled and the lowest empty state are means over any states that are degenerate with them. Those within 0.3 eV can differ, since a flatter band nearby can outweigh that state.", "These states are calculated without spin–orbit coupling, which would split Br 4p and Hg 5d.", "The remaining notes are on the crystal's structure and ground state.", "In our tests on five chlorides and bromides, the gap in r²SCAN with a U was up to 1.5 eV too narrow.", "r²SCAN+U+rVV10 can choose the wrong magnetic order, or give one to a crystal that really has none."], "caution": "Some of these results are doubtful; see the notes after them.", "values": {"filled_shells": {"Hg 5d": {"electrons_per_atom": 10.0, "centre_eV": -6.23, "lower_mark_eV": -6.4, "upper_mark_eV": -4.6}, "Fe 3d": {"electrons_per_atom": 6.2, "centre_eV": -3.91, "lower_mark_eV": -5.3, "upper_mark_eV": -0.7}, "Br 4p": {"electrons_per_atom": 5.5, "centre_eV": -2.2, "lower_mark_eV": -4.6, "upper_mark_eV": -1.0}}, "shares_within_0.3_eV_of_the_valence_band_top_percent": {"Fe 3d": 61, "Br 4p": 35, "Hg 5d": 2, "the rest": 2}, "shares_within_0.3_eV_of_the_conduction_band_bottom_percent": {"Br 4p": 30, "Fe 3d": 8, "the rest": 62}, "shares_of_the_highest_filled_state_percent": {"Fe 3d": 54, "Br 4p": 42, "Hg 5d": 2, "the rest": 1}, "shares_of_the_lowest_empty_state_percent": {"Br 4p": 28, "Fe 3d": 7, "the rest": 65}}, "structure": {"cell": {"a": 5.709, "c": 11.605}, "sites": [["Hg", "2e", 0, 0, 0], ["Fe", "2b", 0.5, 0, 0.25], ["Br", "8n", 0.269, 0.2685, 0.6299]], "relaxed_in": "r²SCAN+U+rVV10 (U = 2.5 eV on Fe)", "starting_structure": "a calculated one from the Alexandria database"}, "ground_state": {"method": "r²SCAN+U+rVV10", "program": "our DFT code", "energy_above_hull_meV_per_atom": 67, "magnetic_order": "antiferromagnetic", "kind_of_order_is_decided_in_this_method": false}, "notes_on_the_results": {"notes": ["The rest of the states lies in shells that aren't named, such as most elements' outer s, or in no orbital, as between the atoms. At the conduction-band bottom it is so large that the named shells are a poor description. Most metals' empty p shells aren't projected on, so their neighbours' counts and shares take in part of that weight.", "The remaining notes are on the crystal's structure and ground state.", "The magnetic order is undecided, since the lowest states are too close to rank with confidence.", "The electrons with a U may settle in several states, and this is the lowest that a search found in this cell."]}, "run_times": {"this_property": ["Our DFT code, r²SCAN+U+rVV10 single point with density of states (12 atoms, 75 k-points, 500-point k-mesh for the density of states, spin-polarised): 2.0 min on 16 vCPUs (Intel Xeon)."]}}